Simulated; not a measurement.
{"formula": "GaF3", "space_group": "Pm-3m", "property": "band gap", "method": {"name": "HSE06, without phonons or spin–orbit coupling, but for the values that name the coupling", "program": "dft"}, "values": {"band_gap_eV": 7.1, "gap_type": "indirect", "valence_top_at": "R", "conduction_bottom_at": "Γ", "least_direct_gap_eV": 7.83, "least_direct_gap_at": "Γ", "band_gap_with_spin_orbit_eV": 7.09}, "measured": ["Measured on GaF3 (rhombohedral, R-3c): band gap 9.6 eV.", "Measured on GaF3 (R-3c): band gap 9.8 eV."], "structure": {"cell": {"a": 3.761}, "sites": [["Ga", "1a", 0, 0, 0], ["F", "3d", 0.5, 0, 0]], "relaxed_in": "r²SCAN", "starting_structure": "a calculated one from the Alexandria database"}, "ground_state": {"method": "r²SCAN", "program": "dft", "energy_above_hull_meV_per_atom": 29, "band_gap_eV": 5.58, "magnetic_order": "none"}, "notes_on_the_results": {"notes": ["The gap with spin–orbit coupling is HSE06's, less the 0.01 eV that the coupling takes from the gap in r²SCAN on this structure.", "The remaining notes are on the crystal's structure and ground state.", "The crystal lies 29 meV per atom above another structure of this formula, a measured one (COD 8100893) in space group R-3c."], "on_the_method": {"known_error": "In our tests on 19 halides to which it gave over 6 eV, HSE06 was 2 eV narrower than the measured gap on average."}}, "run_times": {"this_property": ["HSE06 single point with band energies (4 atoms, 5×5×5 k-mesh, bands at 2 k-points): 4 s on 16 vCPUs (AMD EPYC).", "r²SCAN+SOC single point with band energies (4 atoms, 256 k-points, with a search for the band edges over many further k-points): 6 s on 4 vCPUs (AMD EPYC).", "Together these used 88 vCPU-seconds.", "Of these, the runs added for a study of the band edges with spin–orbit coupling (methods run: r²SCAN+SOC) used 24 vCPU-seconds.", "A calculation may also rest on runs that weren't added for it."]}}